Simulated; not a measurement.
{"formula": "Ba2(C3O3N3)(OCN)", "space_group": "P-1", "property": "elastic stiffness", "method": {"name": "r²SCAN, from the stresses under strains of about 1% with the atoms relaxed, at 0 K", "program": "dft", "known_error": "In our tests of r²SCAN on semiconductors and insulators without moments, the bulk modulus was typically 6% from the measured one (167 crystals), and the shear modulus 4%, mostly too high (57)."}, "notes": ["The constants are the independent ones, in Voigt's notation, with x along a and y in the plane of a and b.", "The first three moduli are a polycrystal's, as Hill's means of Reuss's and Voigt's bounds, and they give the sound speeds and the Debye temperature. The hydrostatic bulk modulus is a single crystal's, in the limit of zero pressure. The minimum conductivity is Cahill's estimate of what vibrations alone would carry in the same solid fully disordered, at high temperature, and isn't the crystal's.", "An elastically stable crystal can still have unstable vibrations.", "The remaining notes are on the crystal's structure and ground state.", "A real form can lie above another if it is made at high pressure or temperature. DFT can also misrank two forms, as r²SCAN puts rutile above anatase, and hcp Co above bcc.", "The gap in r²SCAN is typically 20 to 30% too narrow, by our tests."], "caution": "Some of these results are doubtful; see the notes after them.", "values": {"bulk_modulus_GPa": 47.3, "shear_modulus_GPa": 20.0, "young_modulus_GPa": 52.7, "poisson_ratio": 0.31, "elastically_stable": true, "elastic_constants_GPa": {"C11": 108, "C12": 38.1, "C13": 30.1, "C22": 111, "C23": 29.1, "C33": 51.5, "C44": 14.9, "C55": 16.3, "C66": 31.1, "C14": -3.6, "C15": -5.9, "C16": 4.7, "C24": -19.0, "C25": -2.2, "C26": 3.1, "C34": 1.4, "C35": 1.7, "C36": 5.7, "C45": 4.1, "C46": -5.4, "C56": -5.0}, "density_g_per_cm3": 3.82, "hydrostatic_bulk_modulus_GPa": 42.9, "bulk_modulus_bounds_GPa": [42.9, 51.7], "shear_modulus_bounds_GPa": [16.1, 24.0], "universal_anisotropy_index": 2.7, "bulk_over_shear_modulus": 2.36, "young_moduli_along_x_y_z_GPa": [82.8, 63.7, 34.9], "linear_compressibilities_along_x_y_z_per_TPa": [3.66, 4.71, 14.9], "longitudinal_sound_speed_km_per_s": 4.4, "transverse_sound_speed_km_per_s": 2.29, "mean_sound_speed_km_per_s": 2.56, "debye_temperature_K": 318, "minimum_lattice_thermal_conductivity_W_per_m_K": 0.87}, "structure": {"cell": {"a": 6.937, "b": 7.123, "c": 9.141, "alpha": 83.25, "beta": 76.47, "gamma": 61.22}, "sites": [["Ba", "2i", 0.1203, 0.1906, 0.1268], ["Ba", "2i", 0.2399, 0.2156, 0.6227], ["C", "2i", 0.2063, 0.756, 0.5086], ["C", "2i", 0.2271, 0.6935, 0.1537], ["C", "2i", 0.4019, 0.4278, 0.8505], ["C", "2i", 0.4416, 0.3498, 0.2349], ["O", "2i", 0.0345, 0.8471, 0.1361], ["O", "2i", 0.1012, 0.6571, 0.5556], ["O", "2i", 0.2299, 0.3941, 0.8734], ["O", "2i", 0.4526, 0.17, 0.285], ["N", "2i", 0.2366, 0.5074, 0.2138], ["N", "2i", 0.3023, 0.8568, 0.4616], ["N", "2i", 0.3743, 0.6213, 0.7944], ["N", "2i", 0.4055, 0.7314, 0.1167]], "relaxed_in": "r²SCAN", "starting_structure": "a measured one from the Crystallography Open Database"}, "ground_state": {"method": "r²SCAN", "program": "dft", "energy_above_hull_meV_per_atom": 28, "magnetic_order": "none"}, "notes_on_the_results": {"notes": ["The crystal is so anisotropic that its polycrystal's shear modulus, and what follows from that, is only a rough guide.", "The remaining notes are on the crystal's structure and ground state.", "The crystal lies 28 meV per atom above another structure of this formula, one from the Materials Project in space group R-3c."]}, "run_times": {"this_property": ["r²SCAN relaxation in a fixed cell for the elastic constants, 13 runs (28 atoms, 60 k-points): from 21 s (3 steps) to 76 s (7 steps) on 16 vCPUs, summing to 8.5 min."]}}